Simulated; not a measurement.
{"formula": "Sb4O4(SO4)(OH)2", "space_group": "Pca2_1", "property": "band gap", "method": {"name": "HSE06, without phonons or spin–orbit coupling, but for the values that name the coupling", "program": "dft", "known_error": "In our tests on crystals other than halides to which it gave 4 to 6 eV, HSE06 missed 14 measured band gaps by 0.4 eV on average, nearly always too narrow, and 28 edges of absorption by as much, either way."}, "notes": ["The change that spin–orbit coupling makes to the gap is from HSE06 made self-consistent with it."], "structure": {"cell": {"a": 5.803, "b": 11.308, "c": 15.024}, "sites": [["Sb", "4a", 0.0209, 0.1382, 0], ["Sb", "4a", 0.0529, 0.3586, 0.4839], ["Sb", "4a", 0.1032, 0.4124, 0.1586], ["Sb", "4a", 0.1545, 0.0928, 0.3188], ["O", "4a", 0.0383, 0.2916, 0.7703], ["O", "4a", 0.0717, 0.0104, 0.8844], ["O", "4a", 0.1165, 0.4905, 0.5859], ["O", "4a", 0.1543, 0.8879, 0.2201], ["O", "4a", 0.1477, 0.7515, 0.8176], ["O", "4a", 0.1847, 0.294, 0.0668], ["O", "4a", 0.2044, 0.1922, 0.428], ["O", "4a", 0.2233, 0.0369, 0.0714], ["O", "4a", 0.2193, 0.4475, 0.9134], ["O", "4a", 0.2268, 0.698, 0.6635], ["H", "4a", 0.1382, -0.0154, 0.111], ["H", "4a", 0.1408, 0.3976, 0.8702], ["S", "4a", 0.1818, 0.7623, 0.244]], "relaxed_in": "r²SCAN", "starting_structure": "a measured one from the Crystallography Open Database"}, "values": {"band_gap_eV": 4.65, "gap_type": "direct", "valence_top_at": "Γ", "conduction_bottom_at": "Γ", "least_direct_gap_eV": 4.65, "band_gap_with_spin_orbit_eV": 4.61, "least_direct_gap_with_spin_orbit_eV": 4.61}, "ground_state": {"method": "r²SCAN", "program": "dft", "energy_above_hull_meV_per_atom": 0, "band_gap_eV": 3.92, "band_gap_with_spin_orbit_eV": 3.88, "magnetic_order": "none"}, "run_times": {"this_property": ["HSE06 single point with band energies (68 atoms, 6 k-points, bands at 6 k-points): 2.0 min on 32 vCPUs (Intel Xeon).", "HSE06 single point (68 atoms, 4 k-points): 54 s on 32 vCPUs (Intel Xeon).", "HSE06+SOC single point (68 atoms, 4 k-points): 5.7 min on 32 vCPUs (Intel Xeon).", "Together these used 4.6 vCPU-hours."]}}